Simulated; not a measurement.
{"formula": "BaSiTe3", "space_group": "P-1", "property": "spin–orbit splittings at the band edges", "method": {"name": "r²SCAN with spin–orbit coupling", "program": "dft", "known_error": "In our tests on 11 semiconductors with no atom heavier than tellurium, r²SCAN's split-off energies were typically 5% under the measured ones (in Carrier and Wei, arXiv:cond-mat/0403409), while its gaps are usually too narrow, and its spin splittings have had only one test against measurement (Sakano et al., arXiv:1205.3005)."}, "notes": ["The bands, and so the gap, were made self-consistent with spin–orbit coupling, with no atom moved.", "The crystal has an inversion, which with time reversal keeps every level twofold, so no band's spins are split.", "Coordinates of k are in the reciprocal axes of the conventional cell.", "The remaining notes are on the crystal's structure and ground state.", "Without spin–orbit coupling, a narrow gap in r²SCAN+rVV10 of a compound of Sb, Te, Hg or Tl can be too wide as well as too narrow.", "With spin–orbit coupling a gap in r²SCAN+rVV10 is usually too narrow, so it needn't be nearer the real one than the gap without."], "caution": "Some of these results are doubtful; see the notes after them.", "values": {"r²SCAN_gap_without_the_coupling_eV": 1.21, "r²SCAN_gap_with_the_coupling_eV": 1.1, "valence_top_at": "Γ", "conduction_bottom_at": "near k = (0.06, 0.04, −0.02)", "valence_spin_splitting_meV": 0, "valence_spin_splitting_coefficient_α_eV_Å": 0, "conduction_spin_splitting_meV": 0, "conduction_spin_splitting_coefficient_α_eV_Å": 0}, "structure": {"cell": {"a": 5.687, "b": 7.865, "c": 8.111, "alpha": 79.79, "beta": 86.97, "gamma": 88.45}, "sites": [["Ba", "2i", 0.2344, 0.1646, 0.182], ["Si", "2i", 0.0003, 0.3271, 0.6556], ["Te", "2i", 0.2243, 0.608, 0.615], ["Te", "2i", 0.2399, 0.7026, 0.0779], ["Te", "2i", 0.2644, 0.0784, 0.6337]], "relaxed_in": "r²SCAN+rVV10", "starting_structure": "a calculated one from the Alexandria database"}, "ground_state": {"method": "r²SCAN+rVV10", "program": "dft", "energy_above_hull_meV_per_atom": 65, "magnetic_order": "none"}, "notes_on_the_results": {"notes": ["Without the coupling, the valence edge at Γ has three levels within 576 meV. With it, the second pair of levels there lies 425 meV lower than the first, and the third 749 meV lower. The closest fit to one threefold level has a split-off energy of 386 meV. That doesn't count as a value, since levels so far apart may be unrelated, and fit by chance.", "Without the coupling, the conduction edge isn't a threefold level that lies clear of the other bands, so it gets no split-off energy."]}, "run_times": {"this_property": ["r²SCAN single point (10 atoms, 36 k-points): 12 s on 4 vCPUs (AMD EPYC).", "r²SCAN single point (10 atoms, 120 k-points): 10 s on 16 vCPUs (AMD EPYC).", "r²SCAN single point with band energies (10 atoms, 36 k-points, bands at 124 k-points): 10 s on 16 vCPUs (AMD EPYC).", "r²SCAN single point with band energies, 2 runs (10 atoms, 36 k-points): 14 s (bands at 15 k-points) and 23 s (bands at 30 k-points) on 4 vCPUs (AMD EPYC).", "r²SCAN+SOC single point with band energies (10 atoms, 36 k-points, with a search for the band edges over many further k-points): 17 s on 16 vCPUs (AMD EPYC).", "Together these used 13 vCPU-minutes."]}}